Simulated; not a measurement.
{"formula": "CaAl2S4", "space_group": "Fddd", "property": "pair of antisites", "of": {"defect": "Al and Ca on each other's sites", "ends_as": "another defect, in which an exchanged atom lies far from the site that it was given", "charge": 0}, "method": {"name": "r²SCAN supercell, relaxed in a fixed cell", "program": "dft", "known_error": "It wasn't checked against measurement; in our tests larger cells changed it by up to 0.52 eV, and may change it by more where the two atoms aren't neighbours or leave their sites."}, "notes": ["Two nearby atoms of unlike elements, from among Al and Ca, were exchanged in a supercell of 112 atoms that repeats every 12.1 Å, and all atoms were relaxed in the fixed cell.", "Only the neutral defect was calculated, though in a crystal with a gap a charged one may cost less.", "An element's sites are numbered in the order in which the structure lists them.", "The remaining notes are on the crystal's structure and ground state.", "The gap in r²SCAN is typically 20 to 30% too narrow, by our tests."], "caution": "Some of these results are doubtful; see the notes after them.", "structure": {"origin_choice": 2, "cell": {"a": 12.084, "b": 20.072, "c": 20.233}, "sites": [["Ca", "8a", 0.125, 0.125, 0.125], ["Ca", "8b", 0.125, 0.125, 0.625], ["Ca", "16g", 0.125, 0.125, 0.3731], ["Al", "32h", 0.0841, 0.3038, 0.2499], ["Al", "32h", 0.1228, 0.2615, 0.7505], ["S", "32h", 0.001, 0.0002, 0.9155], ["S", "32h", 0.0011, 0.2503, 0.6661], ["S", "32h", 0.004, 0.3445, 0.4988], ["S", "32h", 0.0146, 0.079, 0.7509]], "relaxed_in": "r²SCAN", "starting_structure": "a calculated one from the Materials Project"}, "values": {"energy_to_exchange_two_nearby_atoms_eV": 3.12}, "ground_state": {"method": "r²SCAN", "program": "dft", "energy_above_hull_meV_per_atom": 0, "magnetic_order": "none"}, "notes_on_the_results": {"notes": ["The cheapest pair is Al1–Ca3 (4.40 Å), whose exchange takes 3.12 eV.", "The exchanged Al ends 1.4 Å from the site that it was given, so the energy is that of what the swap turns into, and not of a plain pair of antisites. The distances that shorten by 0.4 Å or more, to under 3.6 Å, are 3 Al–S from 3.03 to 2.29 Å, 1 Al–S from 3.02 to 2.34 Å, 1 Ca–S from 3.62 to 2.97 Å, 1 Ca–S from 4.07 to 3.00 Å, 1 Al–Al from 3.82 to 3.20 Å, 1 Al–Al from 4.40 to 3.47 Å and 4 more, which may include new bonds. In all, 1 Al, 1 Ca and 1 S move by 1.1 to 1.5 Å.", "The crystal's gap in r²SCAN is 3.88 eV, and the swap leaves no level deep in it, and no free electrons or holes. Its empty levels lie down to about 0.2 eV under the conduction band, and its filled levels lie up to about 0.3 eV above the valence band.", "A learned potential (PET-OMat) gave DFT its first guesses. It also pushed the atoms around this pair to look for other minima, and the lowest that it reached in that way led DFT to a higher form. Also relaxed: Al1–Ca3 (3.82 Å), 0.51 eV higher; Al1–Ca3 (4.40 Å) from a pushed guess, 0.54 eV higher; Al1–Ca1 (3.85 Å), 0.72 eV higher; Al2–Ca3 (3.75 Å), 0.77 eV higher; Al1–Ca1 (4.42 Å), 0.77 eV higher; Al1–Ca2 (4.56 Å), 0.90 eV higher; Al2–Ca1 (4.56 Å), 0.92 eV higher; Al2–Ca2 (3.74 Å), 0.94 eV higher."]}, "run_times": {"this_property": ["The learned potential PET-OMat, relaxations of a supercell with an antisite pair (112 atoms, 8 defect positions): 2.2 min on 16 vCPUs (AMD EPYC).", "r²SCAN relaxation in a fixed cell, 10 runs (112 atoms, 2 k-points): from 18 s to 35 s (both of those: 6 steps) on 16 vCPUs (AMD EPYC), summing to 4.6 min.", "r²SCAN single point, 20 runs: from 12 s (56 atoms, 16 k-points) to 47 s (112 atoms, 8 k-points) on 16 vCPUs (AMD EPYC), summing to 10 min.", "r²SCAN single point (56 atoms, 4 k-points): 23 s on 4 vCPUs (AMD EPYC).", "Together these used 4.5 vCPU-hours.", "Its runs, timed or not, include those on the perfect crystal."]}}